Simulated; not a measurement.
{"formula": "Sr3LaMn2O8", "space_group": "Amm2", "property": "relaxed structure and formation energy", "method": {"name": "r²SCAN+U (U = 1.7 eV on Mn)", "program": "dft", "known_error": "On oxides and halides with a U in our tests, it missed measured formation enthalpies by 0.03 eV per atom and volumes by 1% on average. Its competing phases and elements may have used any of our builds. Put on one zero, their energies agreed within 0.13 meV per atom in nine of ten, but about one magnetic run in fifty ended in another state."}, "notes": ["A learned potential took the relaxation's first steps, and DFT finished it. No distortion of lower symmetry was looked for, except any that an order of spins or orbitals brings, so the crystal may be unstable against one.", "The hull is built from a list of measured and predicted phases of these elements, in the same method. Most of those were relaxed by a learned potential and then loosely by DFT, which in a few left the potential's cell as it was.", "The energies of the metals with a U, and of O₂, F₂ and Cl₂, each have a shift that is fitted to measured formation enthalpies.", "The states at the Fermi level are averaged over about 0.1 eV.", "A label such as Sr1 counts that element's sites, in the structure's order.", "The formation energy is relative to fcc Sr (ferromagnetic in r²SCAN, unlike the real metal; the moments lower that metal by about 8 meV per Sr atom), double hcp La, Mn's fitted energy and O₂'s fitted energy.", "Our list of phases has no other structure of this formula, so none was compared.", "The relaxed crystal is itself among the listed phases, one from the Materials Project.", "r²SCAN+U can choose the wrong magnetic order, or give one to a crystal that really has none."], "caution": "Some of these results are doubtful; see the notes after them.", "structure": {"cell": {"a": 5.479, "b": 5.481, "c": 12.339}, "sites": [["Sr", "2a", 0, 0, 0], ["Sr", "2a", 0, 0, 0.2839], ["Sr", "2b", 0.5, 0, 0.4972], ["La", "2b", 0.5, 0, 0.7806], ["Mn", "2a", 0, 0, 0.6388], ["Mn", "2b", 0.5, 0, 0.1394], ["O", "2a", 0, 0, 0.4832], ["O", "2a", 0, 0, 0.8002], ["O", "2b", 0.5, 0, 0.2986], ["O", "2b", 0.5, 0, 0.9754], ["O", "8f", 0.2545, 0.247, 0.643]], "relaxed_in": "r²SCAN+U (U = 1.7 eV on Mn)", "before_relaxation": {"source": "a calculated one from the Materials Project", "space_group": "Amm2", "cell": {"a": 5.559, "b": 5.548, "c": 12.409}, "sites": [["Sr", "2a", 0, 0, 0], ["Sr", "2a", 0, 0, 0.2844], ["Sr", "2b", 0.5, 0, 0.4978], ["La", "2b", 0.5, 0, 0.7805], ["Mn", "2a", 0, 0, 0.6396], ["Mn", "2b", 0.5, 0, 0.1405], ["O", "2a", 0, 0, 0.483], ["O", "2a", 0, 0, 0.8013], ["O", "2b", 0.5, 0, 0.3007], ["O", "2b", 0.5, 0, 0.9736], ["O", "8f", 0.2573, 0.2487, 0.6441]]}}, "values": {"formation_energy_eV_per_atom": -2.913, "energy_above_hull_meV_per_atom": 0, "band_gap_eV": 0.0, "states_at_fermi_level_per_eV_per_atom": 0.05, "unenhanced_sommerfeld_coefficient_mJ_per_K2_per_mol_of_atoms": 0.11, "density_g_per_cm3": 5.73, "volume_Å3_per_atom": 13.23, "magnetic_order": "ferromagnetic", "kind_of_order_is_decided_in_this_method": false, "net_moment_μB_per_formula_unit": 7.0, "dimensions_of_bonding": 3, "is_polar": true, "nearest_neighbours_Å": {"Mn–O": 1.92, "La–O": 2.4, "Sr–O": 2.45}, "neighbours": {"Sr1, Sr2 and Sr3": "9 O at 2.45 to 2.76 Å", "La": "9 O (1 at 2.40, 4 at 2.55 and 4 at 2.75 Å)", "Mn1 and Mn2": "6 O at 1.92 to 2.02 Å [MnO₆ octahedron]", "O1": "1 Mn at 1.92 Å and 5 Sr (1 at 2.46 and 4 at 2.75 Å)", "O2": "1 Mn at 1.99 Å, 3 Sr (1 at 2.47 and 2 at 2.75 Å) and 2 La at 2.75 Å", "O3": "1 Mn at 1.96 Å, 3 Sr (1 at 2.45 and 2 at 2.75 Å) and 2 La at 2.75 Å", "O4": "1 Mn at 2.02 Å, 1 La at 2.40 Å and 4 Sr (2 at 2.75 and 2 at 2.76 Å)", "O5": "2 Mn at 1.93 and 1.94 Å (177° apart), 1 La at 2.55 Å and 3 Sr (1 at 2.62, 1 at 2.63 and 1 at 2.64 Å)"}, "shortest_distances_of_other_pairs_Å": {"Sr–Mn": 3.23, "La–Mn": 3.25, "Sr–La": 3.5, "Sr–Sr": 3.5, "Mn–Mn": 3.87}, "lowest_mixture_of_other_formulas": [{"formula": "Sr2LaMn2O7", "space_group": "I4/mmm", "share_of_atoms": 0.857, "formation_energy_eV_per_atom": -2.876, "structure_is_from": "the Materials Project"}, {"formula": "SrO", "space_group": "Fm-3m", "share_of_atoms": 0.143, "formation_energy_eV_per_atom": -3.05, "structure_is_from": "the Materials Project"}], "energy_above_that_mixture_meV_per_atom": -13}, "notes_on_the_results": {"notes": ["Through its 9 O, Sr1 shares faces with 5 Sr and 4 Mn, edges with 2 Sr and 2 La, and corners with 4 Sr, 4 La and 1 Mn. Through its 9 O, Sr2 shares faces with 1 Sr, 4 La and 4 Mn, edges with 4 Sr, and corners with 8 Sr and 1 Mn. Through its 9 O, Sr3 shares faces with 4 Sr, 1 La and 4 Mn, edges with 2 Sr and 2 La, and corners with 8 Sr and 1 Mn. Through its 9 O, La shares faces with 5 Sr and 4 Mn, edges with 4 Sr, and corners with 4 Sr, 4 La and 1 Mn. Through its 6 O, Mn1 shares faces with 6 Sr and 2 La, and corners with 2 Sr and 4 Mn (Mn–O–Mn 177°). Through its 6 O, Mn2 shares faces with 6 Sr and 2 La, and corners with 1 Sr, 1 La and 4 Mn (Mn–O–Mn 177°).", "The magnetic order is undecided, since the lowest states are too close to rank with confidence.", "Occupations of the d shells' natural orbitals, out of 1 for each spin, with U = 1.7 eV on Mn: Mn1, majority 1.00 × 2, 0.99, 0.72, 0.54 and minority 0.27, 0.22, 0.11 × 2, 0.10; Mn2, majority 1.00 × 2, 0.99, 0.70, 0.57 and minority 0.25, 0.23, 0.10 × 3.", "The electrons with a U may settle in several states, and this is the lowest that a search found in this cell.", "The crystal comes out as a metal with its U, which suits insulators: a U favours moments, and an order of charges or orbitals that would open a gap can be missed."]}, "run_times": {"relaxation_and_ground_state": ["The learned potential PET-OMat, first guess at the structure, which DFT may not use (14 atoms): 10 s on 4 vCPUs (Intel Xeon).", "r²SCAN+U single point, 18 runs (spin-polarised): from 8 s (14 atoms, 36 k-points, light settings) to 2.1 min (28 atoms, 60 k-points, light settings) on 4 vCPUs, summing to 12 min.", "r²SCAN+U single point, 2 runs (spin-polarised): 3 s (14 atoms, 75 k-points) and 4 s (28 atoms, 64 k-points, light settings) on one H100 GPU.", "r²SCAN+U single point, 4 runs (spin-polarised): from 15 s (28 atoms, 72 k-points, light settings) to 69 s (56 atoms, 64 k-points, light settings) on 16 vCPUs, summing to 2.1 min.", "r²SCAN+U search for the lowest filling of the orbitals, 2 runs (14 atoms, 3×3×3 k-mesh, spin-polarised, light settings): 10 s to 3.1 min each on 4 vCPUs (AMD EPYC).", "r²SCAN+U relaxation (14 atoms, 200 k-points, spin-polarised, 5 steps): 36 s on 16 vCPUs (AMD EPYC).", "r²SCAN+U relaxation (14 atoms, 200 k-points, spin-polarised, 11 steps): 7 s on one H100 GPU.", "r²SCAN+U single point with band energies (14 atoms, 504 k-points, bands at 211 k-points, spin-polarised): 31 s on 16 vCPUs (AMD EPYC).", "r²SCAN+U single point with band energies (14 atoms, 504 k-points, bands at 4 k-points, spin-polarised): 53 s on 4 vCPUs (AMD EPYC).", "Together these used 2.0 vCPU-hours and 15 s of an H100."]}}